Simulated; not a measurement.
{"formula": "Sr2TaNbO6", "space_group": "Fm-3m", "property": "relaxed structure and formation energy", "method": {"name": "r²SCAN", "program": "dft", "known_error": "On oxides and halides in our tests, it missed measured formation enthalpies by 0.07 eV per atom and volumes by 1% on average. Its competing phases and elements may have used any of our builds. Put on one zero, their energies agreed within 0.13 meV per atom in nine of ten, but about one magnetic run in fifty ended in another state."}, "notes": ["A learned potential took the relaxation's first steps, and DFT finished it. No distortion of lower symmetry was looked for, except any that an order of spins or orbitals brings, so the crystal may be unstable against one.", "The values with spin–orbit coupling rest on a further run, with no atom moved. All the others leave it out.", "The hull is built from a list of measured and predicted phases of these elements, in the same method. Most of those were relaxed by a learned potential and then loosely by DFT, which in a few left the potential's cell as it was.", "In our tests the cohesive energies of 22 transition metals missed by 0.4 eV per atom on average, and a compound carries its elements' errors in proportion.", "The states at the Fermi level are averaged over about 0.1 eV.", "The formation energy is relative to fcc Sr (ferromagnetic in r²SCAN, unlike the real metal; the moments lower that metal by about 8 meV per Sr atom), bcc Ta, bcc Nb and O₂ molecules.", "Our list of phases has no other structure of this formula, so none was compared.", "This is the lowest state found from six collinear starts."], "structure": {"cell": {"a": 8.073}, "sites": [["Sr", "8c", 0.25, 0.25, 0.25], ["Ta", "4a", 0, 0, 0], ["Nb", "4b", 0.5, 0.5, 0.5], ["O", "24e", 0.2481, 0, 0]], "relaxed_in": "r²SCAN", "before_relaxation": {"source": "a calculated one from the Alexandria database", "space_group": "Fm-3m", "cell": {"a": 8.161}, "sites": [["Sr", "8c", 0.25, 0.25, 0.25], ["Ta", "4a", 0, 0, 0], ["Nb", "4b", 0.5, 0.5, 0.5], ["O", "24e", 0.2473, 0, 0]]}}, "values": {"formation_energy_eV_per_atom": -3.115, "energy_above_hull_meV_per_atom": 47, "cohesive_energy_eV_per_atom": 6.62, "band_gap_eV": 0.0, "states_at_fermi_level_per_eV_per_atom": 0.24, "unenhanced_sommerfeld_coefficient_mJ_per_K2_per_mol_of_atoms": 0.56, "density_g_per_cm3": 6.88, "volume_Å3_per_atom": 13.15, "magnetic_order": "none", "formation_energy_with_spin_orbit_eV_per_atom": -3.114, "band_gap_with_spin_orbit_eV": 0.0, "states_at_fermi_level_with_spin_orbit_per_eV_per_atom": 0.24, "dimensions_of_bonding": 3, "is_polar": false, "nearest_neighbours_Å": {"Ta–O": 2.0, "Nb–O": 2.03, "Sr–O": 2.85}, "neighbours": {"Sr": "12 O at 2.85 Å [SrO₁₂ cuboctahedron]", "Ta": "6 O at 2.00 Å [TaO₆ octahedron]", "Nb": "6 O at 2.03 Å [NbO₆ octahedron]", "O": "1 Ta at 2.00 Å, 1 Nb at 2.03 Å (Ta–O–Nb 180°) and 4 Sr at 2.85 Å"}, "shortest_distances_of_other_pairs_Å": {"Sr–Ta": 3.5, "Sr–Nb": 3.5}, "lowest_mixture_of_other_formulas": [{"formula": "Sr5Ta4O15", "space_group": "P-3c1", "share_of_atoms": 0.4, "formation_energy_eV_per_atom": -3.329, "structure_is_from": "the Materials Project"}, {"formula": "SrNb2O4", "space_group": "Pbcm", "share_of_atoms": 0.35, "formation_energy_eV_per_atom": -2.891, "structure_is_from": "the Materials Project"}, {"formula": "Sr4Ta2O9", "space_group": "P2_1/c", "share_of_atoms": 0.25, "formation_energy_eV_per_atom": -3.276, "structure_is_from": "Alexandria"}], "energy_above_that_mixture_meV_per_atom": 47}, "notes_on_the_results": {"notes": ["Through its 12 O, Sr shares faces with 6 Sr, 4 Ta and 4 Nb, and corners with 12 Sr. Through its 6 O, Ta shares faces with 8 Sr, and corners with 6 Nb. Through its 6 O, Nb shares faces with 8 Sr, and corners with 6 Ta.", "Its electrons could fill whole bands, but these overlap the next by at least 1.86 eV."]}, "run_times": {"relaxation_and_ground_state": ["The learned potential PET-MAD, first guess at the structure, which DFT may not use (10 atoms): 13 s on 4 vCPUs (AMD EPYC).", "r²SCAN single point, 14 runs: from 6 s (10 atoms, 5×5×5 k-mesh, light settings) to 45 s (20 atoms, 108 k-points, spin-polarised, light settings) on 4 vCPUs (AMD EPYC), summing to 2.9 min.", "r²SCAN single point, 5 runs (spin-polarised): from 15 s (20 atoms, 432 k-points) to 39 s (40 atoms, 64 k-points, light settings) on 16 vCPUs, summing to 1.9 min.", "r²SCAN relaxation (10 atoms, 7×7×7 k-mesh, 4 steps): 11 s on 4 vCPUs (AMD EPYC).", "r²SCAN relaxation, 6 runs (20 atoms, spin-polarised): from 12 s (150 k-points, 6 steps) to 46 s (432 k-points, 5 steps) on 16 vCPUs, summing to 3.3 min.", "r²SCAN single point with band energies (10 atoms, 7×7×7 k-mesh, bands at 72 k-points): 12 s on 4 vCPUs (AMD EPYC).", "r²SCAN single point with density of states (10 atoms, 5×5×5 k-mesh, 10×10×10 k-mesh for the density of states): 9 s on 4 vCPUs (AMD EPYC).", "r²SCAN+SOC single point with density of states (10 atoms, 5×5×5 k-mesh, 10×10×10 k-mesh for the density of states): 10 s on 16 vCPUs (AMD EPYC).", "Together these used 99 vCPU-minutes."]}}